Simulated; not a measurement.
{"formula": "SrAgBiS3", "space_group": "P2_1/m", "property": "Bader charges", "method": {"name": "r²SCAN+rVV10, with Bader's analysis of the density", "program": "our DFT code", "known_error": "In our tests on over 100 crystals, our DFT code's and VASP's mean charges of an element differed by 0.01 e in the median, and by about 0.3 e at most, in perchlorates, where our DFT code's match a calculation with all the electrons."}, "notes": ["Sites are numbered by element in the order of the structure's list, and are given only where an element's atoms differ by 0.05 e or more.", "A Bader charge is not an oxidation state: in a salt it's usually smaller, and in an alloy it also counts how the atoms share the space.", "Our own script averages the atoms' charges, and gives any maximum of the density on a bond between two like atoms of a non-metal or metalloid to those atoms.", "The values leave out spin–orbit coupling.", "The remaining notes are on the crystal's structure and ground state.", "r²SCAN+rVV10 puts Cu's and Ag's filled d levels too high, so such a compound's gap is typically 0.6 to 1.1 eV too narrow, and can close.", "With spin–orbit coupling a gap in r²SCAN+rVV10 is usually too narrow, so it needn't be nearer the real one than the gap without."], "structure": {"cell": {"a": 8.283, "b": 4.062, "c": 8.935, "beta": 103.72}, "sites": [["Ag", "2e", 0.0939, 0.25, 0.0869], ["Sr", "2e", 0.193, 0.25, 0.7397], ["Bi", "2e", 0.6734, 0.25, 0.6624], ["S", "2e", 0.0985, 0.25, 0.3774], ["S", "2e", 0.5682, 0.25, 0.3445], ["S", "2e", 0.7528, 0.25, 0.9973]], "relaxed_in": "r²SCAN+rVV10", "starting_structure": "a calculated one from the Alexandria database"}, "values": {"mean_charges_e": {"Ag": 0.26, "Sr": 1.55, "Bi": 1.38, "S": -1.06}, "charges_of_unlike_sites_e": {"S1": -1.1, "S2": -1.09, "S3": -0.99}, "mean_basin_volumes_Å3": {"Ag": 18.4, "Sr": 19.1, "Bi": 21.1, "S": 29.1}}, "ground_state": {"method": "r²SCAN+rVV10", "program": "our DFT code", "energy_above_hull_meV_per_atom": 41, "magnetic_order": "none"}, "run_times": {"this_property": ["Our DFT code, r²SCAN+rVV10 single point with Bader charges (12 atoms, 144 k-points): 12 s on 16 vCPUs (AMD EPYC)."]}}